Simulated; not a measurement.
{"formula": "Cs3PrAc2Se6", "space_group": "C2/m", "property": "band gap", "method": {"name": "HSE06, without phonons or spin–orbit coupling, but for the values that name the coupling", "program": "our DFT code", "known_error": "In our tests on six semiconductors with 4f electrons in the core, HSE06's gap was narrower than the measured one, mostly an edge of absorption, by 0.35 eV on average and by up to 0.6."}, "notes": ["HSE06's band edges were sought on its k-mesh, at points where the ground state's bands lie at or near their edges, and where its own levels pointed to a narrower gap. So a place that symmetry doesn't fix is usually taken from those bands, and is only rough.", "Real 4f levels can lie within the gap, and absorb light below it.", "Coordinates of k are in the reciprocal axes of the conventional cell.", "The remaining notes are on the crystal's structure and ground state.", "Pr is calculated as trivalent, with its 4f electrons held in the core, so their moment and levels are left out. Its PAW file is pslibrary's, regenerated with an added f projector that was set by agreement with VASP.", "The ground state's values with spin–orbit coupling are our DFT code's without it, plus the changes that VASP finds in r²SCAN, since our DFT code can't add it with our PAW files that hold 4f electrons in the core."], "caution": "The crystal's structure or ground state is in some doubt; see the notes after the results.", "values": {"band_gap_eV": 2.99, "gap_type": "indirect", "valence_top_at": "Γ", "conduction_bottom_at": "zone-boundary point k = (0, 1, 0)", "least_direct_gap_eV": 3.17, "least_direct_gap_at": "near k = (0.5, 0.37, −0.5)", "band_gap_with_spin_orbit_eV": 2.83, "least_direct_gap_with_spin_orbit_eV": 3.03}, "structure": {"cell": {"a": 7.841, "b": 13.58, "c": 8.748, "beta": 107.39}, "sites": [["Cs", "2a", 0, 0, 0], ["Cs", "4g", 0, 0.332, 0], ["Pr", "2d", 0, 0.5, 0.5], ["Ac", "4h", 0, 0.1665, 0.5], ["Se", "4i", 0.2422, 0, 0.6975], ["Se", "8j", 0.2275, 0.3381, 0.6968]], "relaxed_in": "r²SCAN+rVV10", "starting_structure": "a calculated one from the Alexandria database"}, "ground_state": {"method": "r²SCAN+rVV10", "program": "our DFT code", "energy_above_hull_meV_per_atom": 4, "band_gap_eV": 2.5, "band_gap_with_spin_orbit_eV": 2.33, "magnetic_order_without_4f_moments": "none"}, "notes_on_the_results": {"notes": ["The gap with spin–orbit coupling is HSE06's, less the 0.16 eV that the coupling takes from the gap in VASP's r²SCAN on this structure. That is only an estimate, and may be too wide, since VASP's band edges weren't searched for. The least direct gap with it is estimated in the same way. The coupling can't be added in our DFT code, since our PAW files with 4f electrons in the core are only scalar-relativistic.", "The remaining notes are on the crystal's structure and ground state.", "The ground state's band edges weren't searched for again with spin–orbit coupling, so its gap with that may be too wide."]}, "run_times": {"this_property": ["Our DFT code, HSE06 single point with band energies (12 atoms, 3×3×3 k-mesh, bands at 7 k-points): 7.3 min on 32 vCPUs (Intel Xeon)."]}}